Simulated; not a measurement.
{"material": "amorphous SiO₂/largely crystalline HfO₂ with an oxide layer of 75% C and 25% Ag", "family": "dipole layers between amorphous silica and largely crystalline hafnia", "design": {"dopant": "C", "codopant": "Ag", "share": 25}, "added_cations_1e14_per_cm2": {"Ag": 1.81, "C": 5.44}, "method": "Learned potentials made this structure. NEP89 quenched the two films, and PET-MAD relaxed them, and then, with every mass set to 25 u, melted the middle of the stack at 5000 K, held it at 3200 K for 4.5 ps, cooled it to 1400 K in 9 ps and then to 100 K, and relaxed it. r²SCAN at 500 eV (PAW, Γ point, dipole correction) then relaxed it for up to 12 steps, towards 0.12 eV/Å. Atoms tagged 0 stayed where the potentials put them, and those tagged 2 moved as one body. The undoped stacks' and crystalline oxides' values were calculated beforehand in the DFT code, with the same PAW files. A threshold shift is the vacuum step of a blank, which is the same stack with a layer of HfO₂, less this stack's. In trials with C alone, no chain of bonds joined the silica to the hafnia in 12 of 16 cells. The shift of such a cell is that of two separate faces with the oxide between them, and not of a bonded gate stack. About half of the carbon was free CO₂.", "check_against_measurements": "This method missed its check: for six elements, differences between mean shifts were 0.32 V off, where 0.25 was allowed and predicting no change gives 0.44. That supports a large change's direction, and not its size. The other quantities are unchecked. No measured shift was compared for Ag. No measured shift was compared for C.", "limits": "There is no silicon channel, gate metal or fixed charge, and the layer was put at the interface by hand. The potentials have no explicit long-range electrostatics. PET-MAD's energies favour large dipoles more than r²SCAN's do, so it probably exaggerates differences between layers. The slab's free faces can set its gap. The melt's height is fixed by an assumed volume for each oxide, which the added thickness mostly repeats.", "note": "This is one small glass. Its step scatters from glass to glass by 0.6 to 1.2 V, depending on the layer, so only the mean of many is a prediction. A state's shares are as the DFT code divides it among the atoms, and another division would give other shares.", "zero_of_the_shifts": "The blank only adds HfO₂ to HfO₂, which should shift nothing, yet its vacuum step lies 0.26 ± 0.05 V from that of the stack with no layer, for an unknown cause. So the zero of these shifts is unsure by about that much, and those from the blank were mostly more negative than the measured ones.", "threshold_shift_of_all_cells_V": {"mean": -0.97, "standard_error": 0.121, "cells": 117, "mean_from_the_stack_with_no_layer": -0.696}, "r2SCAN": {"vacuum_step_hafnia_less_silica_eV": -1.087, "slab_gap_eV": 3.754, "highest_filled_state_shares": {"Si": 0.01, "O": 0.32, "Hf": 0.0, "C": 0.01, "Ag": 0.66}, "lowest_empty_state_shares": {"Si": 0.0, "O": 0.4, "Hf": 0.59, "C": 0.0, "Ag": 0.0}, "threshold_shift_V": -0.745, "largest_force_left_eV_per_angstrom": 0.099, "dopants": {"Ag": {"effective_coordination_number": 2.08, "oxygen_bond_angstrom": 2.169, "share_of_its_oxygens_on_Si": 0.33, "share_of_its_oxygens_on_Hf": 0.0}, "C": {"effective_coordination_number": 2.4, "oxygen_bond_angstrom": 1.218, "share_of_its_oxygens_on_Si": 0.07, "share_of_its_oxygens_on_Hf": 0.47}}, "Si_O_Si_bridges": 47, "oxygens_on_one_Si": 2, "O_O_bonds": 0}, "structure_from_the_learned_potentials": {"cell_angstrom": [10.5, 10.5, 30.0], "elements": "Si O O O O Si O Si O O O O O O O O Si O O O O Si Si O Si Si Si Si O O O O O O O O O Si O O O Si Si O O O Si O Si Si Si Si O O Si O O O O O O O Si Si O O Si Si O Si O O Hf O O O Hf O O Hf O Hf Hf Hf O O O Hf Hf Hf O O O O O O O O O O O Hf O Hf Hf O O O Hf Hf O Hf O Hf O O O O O Hf Hf O O O O O Hf O O O O Hf Hf O Hf O O O O O O O Hf Hf C O O C C O O O O O O Ag O O O O C C C O Ag", "tags": "111110011001101000000000011101110111111111001001100110110110101100000001212111111121211212121212122122221121111111212222212221112212211122221222111111111111111111111", "positions_angstrom": [[1.455, 9.482, 11.467], [6.048, 3.599, 11.307], [8.097, 10.36, 13.015], [1.93, 7.909, 11.404], [3.91, 0.233, 10.168], [8.188, 0.898, 6.842], [1.486, 5.811, 5.193], [3.52, 0.966, 11.538], [10.484, 6.306, 11.837], [5.612, 6.841, 7.19], [10.018, 4.666, 8.452], [8.18, 3.26, 9.809], [9.622, 4.566, 13.557], [2.063, 1.444, 7.813], [8.629, 9.051, 10.512], [3.98, 1.221, 5.864], [5.26, 0.381, 6.435], [0.76, 6.857, 7.508], [5.217, 0.581, 8.036], [10.128, 4.132, 5.946], [8.543, 2.496, 7.169], [6.962, 6.324, 7.988], [1.515, 7.2, 6.102], [6.756, 0.891, 6.03], [4.861, 9.972, 9.144], [1.489, 6.315, 11.289], [9.443, 2.363, 10.309], [8.016, 1.235, 13.909], [9.312, 0.175, 5.868], [2.798, 2.44, 11.379], [8.083, 5.264, 11.478], [2.446, 5.204, 12.057], [3.102, 7.544, 6.316], [10.5, 9.645, 12.19], [4.924, 1.265, 12.283], [2.554, 10.378, 12.294], [6.228, 9.431, 9.794], [10.334, 3.186, 13.102], [1.323, 10.258, 10.039], [10.437, 1.837, 9.148], [6.591, 5.409, 9.325], [5.552, 2.734, 12.603], [1.259, 4.335, 5.906], [4.125, 8.691, 8.451], [1.56, 5.822, 9.758], [7.865, 5.227, 7.123], [2.407, 1.551, 6.183], [8.41, 6.93, 13.427], [9.131, 5.799, 12.583], [0.943, 5.465, 8.329], [9.067, 4.085, 7.201], [7.703, 9.16, 9.175], [6.856, 2.34, 13.517], [0.387, 9.993, 7.732], [9.009, 10.105, 11.687], [9.482, 1.975, 13.785], [1.448, 0.438, 5.487], [8.848, 1.042, 10.982], [4.239, 3.579, 13.203], [7.754, 7.709, 8.421], [10.274, 3.131, 11.47], [8.077, 10.421, 8.187], [7.2, 4.404, 10.461], [2.727, 3.645, 12.517], [0.643, 8.482, 5.549], [5.111, 9.277, 6.111], [0.287, 9.986, 6.109], [4.492, 8.036, 6.994], [2.027, 2.975, 5.449], [0.948, 0.635, 8.733], [1.867, 4.512, 7.409], [1.439, 3.218, 13.456], [8.472, 9.815, 23.269], [1.034, 4.529, 19.133], [4.591, 9.808, 24.755], [6.03, 2.948, 20.716], [10.158, 1.057, 20.664], [6.29, 1.078, 19.124], [8.81, 1.126, 19.17], [2.239, 6.316, 19.519], [6.461, 8.088, 19.179], [4.971, 8.07, 20.652], [0.638, 1.053, 24.366], [2.281, 9.817, 19.502], [7.357, 1.066, 22.985], [8.76, 6.442, 21.068], [9.003, 8.133, 18.974], [5.889, 1.061, 24.379], [7.541, 6.362, 19.435], [3.229, 6.299, 23.274], [3.506, 9.823, 21.12], [1.782, 9.801, 24.793], [6.027, 6.23, 20.837], [4.592, 6.302, 24.756], [3.482, 6.274, 21.136], [1.784, 6.298, 24.793], [0.782, 2.806, 20.983], [7.037, 6.314, 24.807], [1.787, 2.8, 24.792], [0.779, 6.295, 20.942], [4.642, 4.558, 22.791], [0.64, 8.051, 24.37], [4.638, 1.056, 22.794], [0.639, 4.551, 24.369], [2.209, 2.799, 19.569], [8.419, 6.715, 17.418], [4.595, 2.81, 24.748], [6.147, 4.903, 18.704], [7.568, 2.719, 19.374], [10.246, 8.098, 20.71], [7.545, 10.01, 17.281], [4.91, 1.091, 20.643], [3.498, 2.822, 21.151], [10.125, 4.538, 20.663], [9.884, 1.065, 22.782], [3.534, 1.1, 19.186], [9.889, 8.06, 22.786], [4.642, 8.05, 22.797], [9.842, 9.814, 24.74], [5.888, 4.561, 24.381], [8.475, 6.314, 23.274], [5.127, 7.219, 12.053], [7.36, 8.062, 22.989], [7.038, 2.812, 24.801], [7.034, 9.812, 24.798], [8.76, 9.752, 21.02], [4.83, 4.587, 20.651], [6.009, 9.849, 20.877], [2.111, 1.051, 22.978], [9.843, 6.309, 24.747], [8.768, 2.783, 21.136], [8.473, 2.815, 23.27], [3.228, 9.802, 23.276], [1.086, 1.065, 19.139], [7.441, 9.929, 19.339], [0.826, 9.827, 20.965], [9.886, 4.563, 22.785], [2.115, 8.05, 22.984], [7.359, 4.568, 22.99], [2.111, 4.55, 22.979], [8.651, 4.546, 19.281], [9.845, 2.811, 24.742], [5.89, 8.058, 24.383], [3.227, 2.802, 23.271], [6.34, 4.41, 17.437], [6.953, 3.296, 17.41], [2.051, 4.018, 16.218], [9.16, 7.723, 17.665], [4.626, 7.261, 13.096], [7.073, 9.13, 15.295], [4.213, 0.252, 15.716], [2.153, 6.17, 17.069], [2.679, 9.742, 17.125], [7.79, 0.774, 15.473], [9.938, 8.328, 16.936], [9.467, 8.119, 14.83], [5.94, 5.074, 16.479], [3.49, 4.516, 19.162], [1.14, 8.065, 19.187], [4.118, 7.294, 14.14], [3.458, 10.254, 16.421], [2.103, 5.087, 16.637], [7.43, 10.054, 16.01], [3.593, 8.03, 19.218], [7.181, 6.161, 15.05]]}, "structure_after_r2SCAN": {"cell_angstrom": [10.5, 10.5, 30.0], "elements": "Si O O O O Si O Si O O O O O O O O Si O O O O Si Si O Si Si Si Si O O O O O O O O O Si O O O Si Si O O O Si O Si Si Si Si O O Si O O O O O O O Si Si O O Si Si O Si O O Hf O O O Hf O O Hf O Hf Hf Hf O O O Hf Hf Hf O O O O O O O O O O O Hf O Hf Hf O O O Hf Hf O Hf O Hf O O O O O Hf Hf O O O O O Hf O O O O Hf Hf O Hf O O O O O O O Hf Hf C O O C C O O O O O O Ag O O O O C C C O Ag", "tags": "111110011001101000000000011101110111111111001001100110110110101100000001212111111121211212121212122122221121111111212222212221112212211122221222111111111111111111111", "positions_angstrom": [[1.474, 9.508, 11.468], [6.022, 3.65, 11.245], [8.141, 10.43, 13.048], [1.951, 7.938, 11.393], [3.923, 0.245, 10.171], [8.188, 0.898, 6.842], [1.486, 5.811, 5.193], [3.537, 0.998, 11.533], [10.479, 6.346, 11.753], [5.612, 6.841, 7.19], [10.018, 4.666, 8.452], [8.218, 3.318, 9.851], [9.682, 4.662, 13.535], [2.063, 1.444, 7.813], [8.627, 9.106, 10.522], [3.98, 1.221, 5.864], [5.26, 0.381, 6.435], [0.76, 6.857, 7.508], [5.217, 0.581, 8.036], [10.128, 4.132, 5.946], [8.543, 2.496, 7.169], [6.962, 6.324, 7.988], [1.515, 7.2, 6.102], [6.756, 0.891, 6.03], [4.861, 9.972, 9.144], [1.501, 6.349, 11.261], [9.487, 2.415, 10.321], [8.079, 1.374, 13.841], [9.312, 0.175, 5.868], [2.816, 2.473, 11.378], [8.045, 5.329, 11.552], [2.459, 5.249, 12.036], [3.102, 7.544, 6.316], [10.52, 9.673, 12.187], [4.943, 1.31, 12.268], [2.571, 10.411, 12.288], [6.227, 9.427, 9.791], [10.399, 3.292, 13.068], [1.339, 10.269, 10.034], [10.441, 1.844, 9.143], [6.618, 5.443, 9.336], [5.566, 2.79, 12.549], [1.259, 4.335, 5.906], [4.125, 8.691, 8.451], [1.59, 5.835, 9.737], [7.865, 5.227, 7.123], [2.407, 1.551, 6.183], [8.54, 7.091, 13.43], [9.158, 5.896, 12.588], [0.943, 5.465, 8.329], [9.067, 4.085, 7.201], [7.704, 9.164, 9.178], [6.912, 2.438, 13.4], [0.387, 9.993, 7.732], [9.032, 10.149, 11.702], [9.554, 2.063, 13.698], [1.448, 0.438, 5.487], [8.897, 1.101, 11.019], [4.272, 3.634, 13.173], [7.754, 7.709, 8.421], [10.355, 3.214, 11.433], [8.077, 10.421, 8.187], [7.221, 4.458, 10.488], [2.762, 3.698, 12.501], [0.643, 8.482, 5.549], [5.111, 9.277, 6.111], [0.287, 9.986, 6.109], [4.492, 8.036, 6.994], [2.027, 2.975, 5.449], [0.948, 0.635, 8.733], [1.867, 4.512, 7.409], [1.49, 3.292, 13.464], [8.685, 10.751, 23.33], [1.2, 5.471, 19.173], [4.804, 10.744, 24.817], [6.224, 3.88, 20.754], [10.351, 1.981, 20.716], [6.482, 1.981, 19.182], [8.997, 2.021, 19.214], [2.43, 7.254, 19.567], [6.646, 8.993, 19.325], [5.152, 8.999, 20.734], [0.85, 1.989, 24.427], [2.466, 10.748, 19.577], [7.57, 2.002, 23.047], [8.969, 7.365, 21.137], [9.19, 8.984, 18.987], [6.102, 1.997, 24.441], [7.703, 7.266, 19.538], [3.442, 7.235, 23.336], [3.702, 10.768, 21.184], [1.995, 10.737, 24.855], [6.222, 7.144, 20.961], [4.804, 7.238, 24.818], [3.678, 7.219, 21.186], [1.996, 7.234, 24.855], [0.974, 3.746, 21.034], [7.249, 7.25, 24.869], [1.999, 3.736, 24.854], [0.982, 7.227, 20.992], [4.854, 5.494, 22.853], [0.852, 8.987, 24.432], [4.85, 1.992, 22.855], [0.851, 5.487, 24.431], [2.394, 3.733, 19.627], [8.46, 7.556, 17.495], [4.807, 3.746, 24.81], [6.241, 5.903, 18.784], [7.759, 3.614, 19.436], [10.433, 9.017, 20.749], [7.593, 10.686, 17.383], [5.096, 2.022, 20.698], [3.695, 3.748, 21.207], [10.316, 5.474, 20.71], [10.097, 2.001, 22.844], [3.722, 2.028, 19.239], [10.102, 8.996, 22.848], [4.854, 8.986, 22.858], [10.054, 10.75, 24.802], [6.101, 5.497, 24.443], [8.687, 7.25, 23.336], [5.092, 7.206, 12.072], [7.572, 8.998, 23.05], [7.25, 3.748, 24.863], [7.247, 10.748, 24.86], [8.965, 10.66, 21.071], [5.019, 5.519, 20.718], [6.202, 10.786, 20.963], [2.323, 1.987, 23.039], [10.056, 7.245, 24.809], [8.964, 3.692, 21.185], [8.685, 3.751, 23.332], [3.44, 10.738, 23.338], [1.266, 1.998, 19.207], [7.613, 10.829, 19.426], [1.019, 10.749, 21.023], [10.099, 5.499, 22.847], [2.328, 8.986, 23.046], [7.572, 5.504, 23.052], [2.324, 5.486, 23.041], [8.804, 5.457, 19.358], [10.058, 3.747, 24.804], [6.103, 8.994, 24.445], [3.44, 3.738, 23.333], [6.369, 5.343, 17.551], [7.021, 4.249, 17.532], [2.774, 4.94, 16.302], [9.249, 8.54, 17.68], [4.542, 7.268, 13.092], [6.995, 9.548, 15.554], [4.337, 1.268, 15.815], [2.659, 7.101, 17.148], [2.748, 10.756, 17.171], [7.891, 1.115, 15.436], [9.986, 9.093, 16.867], [9.431, 8.42, 14.858], [5.866, 5.93, 16.584], [3.661, 5.441, 19.24], [1.316, 8.998, 19.224], [3.992, 7.332, 14.115], [3.56, 11.274, 16.503], [2.736, 6.01, 16.724], [7.446, 10.53, 16.126], [3.777, 8.986, 19.289], [7.149, 6.664, 15.017]]}, "run_times": ["melt and quench of 2 cells with the learned potential PET-MAD, 64 runs (165 atoms): 2,186 to 5,695 s each on 4 vCPUs (AMD EPYC, Intel Xeon).", "r²SCAN relaxation, 126 runs (165 atoms): 220 to 1,682 s each on 16 vCPUs (AMD EPYC, Intel Xeon).", "HSE06 single point, 4 runs (165 atoms): 579 to 944 s each on 16 vCPUs (AMD EPYC, Intel Xeon)."]}